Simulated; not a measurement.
{"formula": "Cs4Hg3Br10", "space_group": "I4/mmm", "property": "orbital make-up of the electronic states", "method": {"name": "r²SCAN+rVV10, with Löwdin's projections of the states", "program": "our DFT code", "known_error": "In our tests on 61 crystals, our DFT code and VASP agreed within 0.05 eV on a centre and 1 point on a share nine times in ten, but another choice of orbitals often changes a share by 10 to 60% of itself, and typically moves a centre by 0.1 eV, or by 0.3 for an early metal's d and 0.7 for a metal's p."}, "notes": ["Our DFT code projects the states on free atoms' orbitals, made orthogonal by Löwdin's method, and our own script averages over energy, so counts and shares are approximate.", "A shell's centre is the mean energy of the middle 80% of its filled states, over all its element's atoms, and its marks are the means around their 10% and 90% points. Its count includes its share of the bonds, so a formally empty shell has one too.", "Energies are from the Fermi level, and states are counted down to −17 eV. A shell may have gaps between its marks, so its centre is a mean and needn't be a level. Weight in a distant band can pull a mark far out, and the centre too.", "Densities of states are of both spins, and are converged to about 5%, except beside narrow peaks and in dips. Those at the Fermi level are averaged over about 0.1 eV, so beside a steep edge they take in its tail.", "The empty d shell of Cs isn't projected on, though those of Ca, Sr and Ba are. So the other atoms' figures take in part of that weight, and can read up to about a fifth higher than they would beside one of those three.", "The rest of the states lies in shells that aren't named, such as most elements' outer s, or in no orbital, as between the atoms. Most metals' empty p shells aren't projected on, so their neighbours' counts and shares take in part of that weight.", "These states are calculated without spin–orbit coupling, which would split Br 4p, Cs 5p and Hg 5d."], "values": {"filled_shells": {"Cs 5p": {"electrons_per_atom": 6.0, "centre_eV": -7.21, "lower_mark_eV": -7.4, "upper_mark_eV": -7.0}, "Hg 5d": {"electrons_per_atom": 10.0, "centre_eV": -6.09, "lower_mark_eV": -6.6, "upper_mark_eV": -5.0}, "Br 4p": {"electrons_per_atom": 5.6, "centre_eV": -1.7, "lower_mark_eV": -4.0, "upper_mark_eV": -0.8}}, "states_at_the_fermi_level_per_eV_per_atom": 0.085, "mean_states_per_eV_per_atom_in_ranges_from_the_fermi_level": {"−1.5 to 0 eV": 1.03, "−0.3 to 0 eV": 0.26, "0 to 0.3 eV": 0.022, "0 to 1.5 eV": 0.034}, "shares_at_the_fermi_level_percent": {"Br 4p": 79, "Hg 5d": 13, "the rest": 8}, "states_at_the_fermi_level_per_eV_per_atom_of_its_element": {"Hg 5d": 0.062, "Br 4p": 0.11}}, "structure": {"cell": {"a": 5.558, "c": 39.484}, "sites": [["Cs", "4e", 0, 0, 0.3022], ["Cs", "4e", 0, 0, 0.4325], ["Hg", "2a", 0, 0, 0], ["Hg", "4e", 0, 0, 0.1426], ["Br", "4c", 0, 0.5, 0], ["Br", "4e", 0, 0, 0.0703], ["Br", "4e", 0, 0, 0.2115], ["Br", "8g", 0, 0.5, 0.1363]], "relaxed_in": "r²SCAN+rVV10", "starting_structure": "a calculated one from the Alexandria database"}, "ground_state": {"method": "r²SCAN+rVV10", "program": "our DFT code", "energy_above_hull_meV_per_atom": 9, "magnetic_order": "none"}, "notes_on_the_results": {"notes": ["Within 1.5 eV of the Fermi level the density of states, per eV and atom and averaged over about 0.1 eV, is highest (2.21) at −1.40 eV. It stays above half of that from −2.18 to −0.88 eV, which reaches beyond those 1.5 eV. Within 1.5 eV of the Fermi level it is lowest (0.017) at +0.25 eV."]}, "run_times": {"this_property": ["Our DFT code, r²SCAN+rVV10 single point with density of states (17 atoms, 7×7×7 k-mesh, 12×12×12 k-mesh for the density of states): 84 s on 16 vCPUs (Intel Xeon)."]}}